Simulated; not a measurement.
{"formula": "UHBrCl", "space_group": "R3m", "property": "one free layer's structure and bands, and the energy to peel it off the crystal", "method": {"name": "r²SCAN+rVV10, with HSE06 for the gap that is marked so", "program": "dft", "known_error": "Layers with moments or a Hubbard U are all but untested against measurement, and in our tests of r²SCAN+rVV10 on others its exfoliation energies lay within the wide scatter of measurements for three crystals and 35% under the one measurement for a fourth, the gaps of 11 monolayers were on average a fifth narrower than tunnelling spectra give on a substrate (which itself narrows them), and the ionisation energies of three dichalcogenides were within 0.15 eV of the usual values on a substrate, so that with the narrow gaps their affinities came out 0.4 to 0.6 eV too large, while wide-gap BN's ionisation energy was 1.5 eV too small. Those tests were all without HSE06."}, "notes": ["The gap is called direct or indirect in the zone of the layer's magnetic cell.", "X lies along the layer's a, and Y along its b.", "The f electrons may fill other orbitals in each run in HSE06 or with spin–orbit coupling, which isn't checked, so those gaps are less sure.", "The layer is polar, so its ionisation energies and affinities are for its lower face and then its upper one, by the heights in its structure.", "The layer's other figures leave out spin–orbit coupling.", "The free layer keeps the order of spins that it has within the crystal, and no other was tried.", "The shortest contact between the crystal's layers is Br–Cl.", "The layer was relaxed with about 14 Å of vacuum between its images, keeping its symmetry, and wasn't tested for distortions or unstable vibrations. Its cell is converged to about 0.3% by its stress, with any steps made between relaxations in fixed cells.", "The space group and the ground state are the bulk crystal's, as are the sizes of the errors in the later notes, though their warnings about the method hold for the layer too.", "The remaining notes are on the crystal's structure and ground state.", "A partly filled 5f shell has several states in r²SCAN, and a calculation can end in one that is up to 0.1 eV per atom above the lowest, with another gap and another ranking of the magnetic orders.", "The ground state's moments on uranium are the spins alone, without the orbital moments that spin–orbit coupling brings. The real moments on uranium, and their order, may be quite different, or they may vanish.", "r²SCAN puts the filled 5f levels of uranium too high and the empty ones too low, so the real gap may be much wider than r²SCAN's, as it was by 1.5 to 2 eV in our tests of three dioxides.", "With spin–orbit coupling a gap in r²SCAN+rVV10 is usually too narrow, so it needn't be nearer the real one than the gap without.", "r²SCAN+rVV10 can choose the wrong magnetic order, or give one to a crystal that really has none."], "caution": "Some of these results are doubtful; see the notes after them.", "values": {"exfoliation_energy_meV_per_Å2": 13.5, "exfoliation_energy_meV_per_atom": 46, "layer_band_gap_eV": 1.17, "layer_gap_is_direct": null, "layer_least_direct_gap_eV": 1.19, "layer_least_direct_gap_at": "Γ", "layer_band_gap_hse06_eV": 2.46, "layer_band_gap_with_spin_orbit_eV": 1.06, "layer_ionisation_energy_eV": [4.44, 4.25], "layer_electron_affinity_eV": [3.26, 3.08], "layer_step_in_vacuum_level_eV": 0.19, "layer_magnetic_order": "antiferromagnetic", "layer_thickness_between_outermost_nuclei_Å": 3.76, "layer_strain_when_freed_percent": 0.0, "layer_spacing_in_the_crystal_Å": 6.74, "shortest_contact_between_layers_Å": 3.76}, "structure": {"free_layer": {"layer_group_in_its_standard_setting": "p3m1", "cell": {"a": 6.826, "b": 7.889, "gamma": 90.0}, "columns": ["element", "x", "y", "height_Å", "moment_within_its_sphere_μB"], "atoms": [["U", 0.1667, 0.25, 0.098, 2.3], ["U", 0.1667, 0.75, 0.098, -2.3], ["U", 0.6667, 0.0, 0.098, -2.3], ["U", 0.6667, 0.5, 0.098, 2.3], ["H", 0.3327, 0.0, 0.076, 0.0], ["H", 0.3327, 0.5, 0.076, 0.0], ["H", 0.8327, 0.25, 0.076, 0.0], ["H", 0.8327, 0.75, 0.076, 0.0], ["Br", 0.4997, 0.25, -1.879, 0.0], ["Br", 0.4997, 0.75, -1.879, 0.0], ["Br", 0.9997, 0.0, -1.879, 0.0], ["Br", 0.9997, 0.5, -1.879, 0.0], ["Cl", 0.4999, 0.25, 1.879, 0.0], ["Cl", 0.4999, 0.75, 1.879, 0.0], ["Cl", 0.9999, 0.0, 1.879, 0.0], ["Cl", 0.9999, 0.5, 1.879, 0.0]], "relaxed_in": "r²SCAN+rVV10"}, "bulk_crystal": {"cell": {"a": 3.943, "c": 20.228}, "sites": [["U", "3a", 0, 0, 0], ["H", "3a", 0, 0, 0.3347], ["Br", "3a", 0, 0, 0.7644], ["Cl", "3a", 0, 0, 0.5792]], "relaxed_in": "r²SCAN+rVV10", "starting_structure": "a calculated one from the Alexandria database"}}, "ground_state": {"method": "r²SCAN+rVV10", "program": "dft", "energy_above_hull_meV_per_atom": 10, "magnetic_order": "antiferromagnetic"}, "notes_on_the_results": {"notes": ["Those differ slightly, which adds to the error of any difference between the runs, and can by itself fail a check.", "The search for a better stacking stopped, since the crystal's electrons seem to fall to a lower state as soon as the layers slide. In the DFT code a slip of only 0.12 Å ended 3.4 meV per atom lower than the forces and stresses account for, so the crystal's own energy and bands may be those of a higher state. The exfoliation energy and the free layer's values may share that fault.", "The layer's gap comes out indirect, with its valence top at Y and its conduction bottom at Γ, but by under 0.1 eV, too little for the method to settle.", "In HSE06, by the DFT code, at the same positions and without spin–orbit coupling or a dipole correction, the layer's gap is 2.46 eV. The crystal's gap in HSE06 is 2.33 eV.", "In the DFT code's r²SCAN+rVV10, with no dipole correction, the layer's gap is 1.06 eV with spin–orbit coupling and 1.18 eV without. The run with the coupling was started with the spins along the layer's normal.", "The cell given is the layer's magnetic one, with 4 times the area of its chemical cell.", "The layer keeps about the crystal's gap, which suggests that its f electrons fill the same orbitals. If they don't, the exfoliation energy may be far off."]}, "run_times": {"this_property": ["r²SCAN+rVV10 single point, 4 runs (16 atoms, spin-polarised): from 3.8 min (48 k-points) to 5.1 min (12 k-points, cell with vacuum) on 16 vCPUs (AMD EPYC), summing to 17 min.", "r²SCAN+rVV10 relaxation in a fixed cell, 3 runs (16 atoms, 12 k-points, spin-polarised, cell with vacuum, 3 steps): 4.5 to 5.4 min each on 16 vCPUs (AMD EPYC), summing to 15 min.", "r²SCAN+rVV10 single point (16 atoms, 48 k-points, spin-polarised): 27 s on 16 vCPUs (AMD EPYC).", "r²SCAN+rVV10 single point with band energies, 5 runs (16 atoms, spin-polarised, cell with vacuum): from 4.7 min to 6.0 min (both of those: 12 k-points, bands at 40 k-points) on 16 vCPUs (AMD EPYC), summing to 28 min.", "HSE06 single point with band energies, 2 runs (16 atoms, 8 k-points, bands at 2 k-points, spin-polarised, cell with vacuum): 25 to 33 min each on 32 vCPUs (Intel Xeon).", "HSE06 single point with band energies, 2 runs (16 atoms, 3×3×3 k-mesh, bands at 3 k-points, spin-polarised): 26 to 32 min each on 16 vCPUs.", "PBEsol+U single point, 4 runs (16 atoms, spin-polarised): from 28 s to 3.3 min (both of those: 8 k-points) on 4 vCPUs, summing to 6.1 min.", "PBEsol+U search for the lowest filling of the orbitals, 2 runs (16 atoms, spin-polarised, light settings): 4.8 min (8 k-points) and 8.6 min (4 k-points, cell with vacuum) on 4 vCPUs (Intel Xeon).", "r²SCAN+rVV10+SOC single point with band energies, 2 runs (16 atoms, 8 k-points, cell with vacuum): 51 s (with a search for the band edges over many further k-points) and 56 s (bands at 14 k-points) on 16 vCPUs (AMD EPYC).", "Together these used 65 vCPU-hours."]}}